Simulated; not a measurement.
{"fragment": "Si2Cl6", "formula": "Si2Cl6", "covered_by": "(CH3)3CN*, 4 in the cell, or 2.4 a nm²", "face": "tetragonal MoSi₂(112)", "about": "Part of a network of reactions for the thermal atomic layer deposition of MoSi2 on itself. The slab was cut from the crystal at rev-vdW-DF2's lattice (a = 3.215, c = 7.867 Å), and is 8.3 Å thick, with its lowest 57% of atoms held and Si outermost. In rev-vdW-DF2 it had the lowest surface energy of 19 endings of 9 low-index faces that aren't polar, each in its smallest cell, at chemical potentials midway between those of the film's equilibria with its two neighbouring solids. In rev-vdW-DF2's tests of this slab with Cl, CO and an adatom, a finer k-mesh than the energies' moved an energy of adsorption by up to 0.02 eV (1.8%), a wider cell (where the site was the same) by 0.03 eV (2.3%), and more held layers by 0.09 eV (7.4%), where the percentages are of those energies' mean size. Its outer atoms shift off their symmetric places, in patterns that lie within 0.02 eV a cell of one another. The film is taken to be this form of the crystal, though it may grow in another, or be amorphous.", "method": "Plane-wave PAW DFT in our DFT code. rev-vdW-DF2 made the structures and vibrations, from starts that learned potentials proposed, and r²SCAN+rVV10, optB88-vdW and RPBE are single points on those structures. optB88-vdW is close kin to rev-vdW-DF2, so their agreement shows little. RPBE has no dispersion, so it binds large fragments too weakly, to the slab and to each other. A star marks what is adsorbed. Energies are electronic, with no zero-point energy unless they say so. PET-MAD ran with D3 dispersion. The slab is Mo32Si80, with its lowest 64 atoms held, in a cell of 1.65 nm² by 30 Å, with a dipole correction. Its k-mesh is 2×2 shifted for structures and 2×2 shifted for energies, which are extrapolated from a Gaussian smearing of 0.2 eV. Each energy had a search for lower electronic states. rev-vdW-DF2's also tested for a magnet, and the other methods have spin only where it found one. In a bond or a structure the slab's atoms are marked (s) and the layer's (l), and z is from the slab's highest atom under the layer alone. Atoms count as bonded within 1.22 times the sum of their covalent radii plus 0.1 Å, and hollows of different stacking aren't told apart. Wavenumbers are with the slab held still, so by the reduced mass the stretch of a bond to one of its atoms is too low, by up to about half where that atom is much the lighter. The layer is held still too, so the stretch of a heavy atom's bond to one of its light atoms can be several times too low. The layer's copies are spectators, and whatever the equation names is added to them. Every structure has that same count, which stay whole on the slab but are arranged anew, and its energy is taken against the layer alone, as its own search arranged it, which needn't be the lowest way. What is added can squeeze the spectators into the rest of a small cell, which can cost more than on a wide face at this coverage. Only a metal atom that is added, bare or in a complex, may bond to spectators, and not if one of its ligands is their like. Any other bond to one counts as another species, and so as another step. Whether such a layer would form, or last at a process's temperature, isn't tested here.", "the_layer_alone_in_rev-vdW-DF2": {"copies_by_their_bonds": {"N to 1 Mo and 2 Si": 4}}, "known_errors": ["Against 9 binding energies of H, O and small molecules on Ru, Rh and Ir, derived from measurements, the mean absolute error was 0.33 eV (29% of the mean size) in rev-vdW-DF2, 0.49 (43%) in r²SCAN+rVV10, 0.33 (29%) in optB88-vdW and 0.29 (25%) in RPBE. In rev-vdW-DF2, all of them were too strong. RPBE's error is mostly that of NH₃ and two alkanes, which it binds too weakly or not at all. In rev-vdW-DF2, 7 differences between them of over 0.2 eV (0.61 on average) were 25% off, and 100% had the right sign. So rev-vdW-DF2 missed our pass mark (0.2 eV and 25%, with differences under 50% off and 85% right in sign). Trends between faces are barely tested. No measured case had a halogen, a precursor or a large ligand, or was on Mo or a compound.", "That check is of clean faces. Among spectators only two values were checked, water's binding among O on Ru and CO's barrier to burning among O on Rh (with 0.44 of a layer, against the measured 0.5), and the mean absolute error was 0.18 eV (20% of the mean size) in rev-vdW-DF2, 0.33 (37%) in r²SCAN+rVV10, 0.18 (21%) in optB88-vdW and 0.27 (30%) in RPBE. These are too few for a pass.", "A lower arrangement may exist. A fragment that is no step's reactant has seldom had such a start.", "Of 161 random states and tops on covered faces, a search twice as long from another seed found one lower by over 0.1 eV for 29 (18%), by 1.12 eV at most, and only a higher one for 25. It found one for 1 of the 2 that had none.", "In 14 random cases with no spin in the narrower cells, VASP's r²SCAN+rVV10 gave the saddles' heights over their two ends within 0.008 eV of this program's on average (1.0% of their mean size), and 0.04 eV at worst."], "search": "The learned potential PET-MAD relaxed 56 starts, and then 32 changes to the lowest. The starts brought the free molecule down onto the layer or into a hole in it, or took its poses from the clean face, so a lower form may lie behind a barrier. Another learned potential relaxed the lowest again. DFT relaxed 3 of the proposed structures.", "reaction": "Si2Cl6(g) → Si2Cl6*", "its_energy_eV": {"covered": {"rev-vdW-DF2": -0.52, "r²SCAN+rVV10": -0.53, "optB88-vdW": -0.73, "RPBE": 0.38, "range": "1.11 eV, 206% of their mean size (0.21 eV without RPBE)", "signs": "differ, but only by RPBE's"}, "clean": {"rev-vdW-DF2": -0.58, "r²SCAN+rVV10": -0.6, "optB88-vdW": -0.73, "RPBE": 0.38}}, "rise_from_the_clean_face_eV": {"rev-vdW-DF2": 0.06, "r²SCAN+rVV10": 0.07, "optB88-vdW": 0.0, "RPBE": 0.0, "range": "0.07 eV, of values near zero (0.07 eV without RPBE)", "signs": "too near zero to tell"}, "in_rev-vdW-DF2": {"bonded": "it lies clear of the slab", "bonded_on_the_clean_face": "no bond to the slab", "bonds_to_the_slab_Å": "none, and the nearest contact is 3.64 Å", "own_bonds_Å": {"Cl1–Si2": 2.05, "Si2–Cl3": 2.05, "Si2–Cl4": 2.05, "Si2–Si5": 2.34, "Si5–Cl6": 2.05, "Si5–Cl7": 2.05, "Si5–Cl8": 2.04}, "bader_charge_e": -0.03, "bader_charges_e": {"Cl1": -0.72, "Si2": 2.13, "Cl3": -0.72, "Cl4": -0.72, "Si5": 2.15, "Cl6": -0.72, "Cl7": -0.72, "Cl8": -0.72}, "work_function_eV": {"the_layer_alone": 3.35, "with_it": 3.45}, "wavenumbers_cm-1": "10 16 20 28 35 38 52 63 71 116 120 125 164 167 194 198 228 328 431 561 564 571 577 589", "to_the_nearest_spectators_Å": ["Cl8–H(l) 2.86", "Cl3–H(l) 2.90", "Cl8–H(l) 2.99"], "structure_Å": "Cl1 0.00 0.00 5.95; Si2 1.93 0.31 6.57; Cl3 2.48 2.25 6.18; Cl4 2.07 -0.03 8.58; Si5 3.34 -1.16 5.42; Cl6 2.96 -3.07 6.07; Cl7 5.30 -0.67 5.82; Cl8 2.99 -1.05 3.40; H(l) 4.60 1.13 2.48; H(l) 0.98 2.07 3.69; H(l) 5.52 -1.74 1.97"}, "notes": ["Some of the clean face's values are from a cell of another width."], "run_times": ["a search for a fragment's layers with the learned potential PET-MAD (224 atoms): 6,146 s on 16 vCPUs (AMD EPYC).", "anneals by molecular dynamics, and relaxations with a learned potential, and not DFT (168 atoms): 145 s on one shared H100.", "relaxations with a learned potential, and not DFT, 2 runs (168 to 176 atoms): 2 to 4 s each on one shared H100.", "rev-vdW-DF2 relaxation of a slab in our DFT code, 5 runs (168 to 176 atoms): 158 to 1,647 s each on 16 vCPUs (AMD EPYC, Intel Xeon).", "rev-vdW-DF2 single point on a slab in our DFT code, with a search for lower electronic states, 4 runs (168 to 176 atoms): 95 to 688 s each on 16 vCPUs (AMD EPYC, Intel Xeon).", "a search for a fragment's poses with the learned potential PET-MAD (120 atoms): 994 s on 16 vCPUs (Intel Xeon).", "a search for a fragment's poses among spectators with the learned potential PET-MAD (176 atoms): 799 s on 16 vCPUs (Intel Xeon).", "r²SCAN+rVV10 single point on a slab in our DFT code, with a search for lower electronic states, 2 runs (168 to 176 atoms): 165 to 254 s each on 16 vCPUs (AMD EPYC).", "optB88-vdW single point on a slab in our DFT code, with a search for lower electronic states, 2 runs (168 to 176 atoms): 49 to 91 s each on 16 vCPUs (AMD EPYC, Intel Xeon).", "RPBE single point on a slab in our DFT code, with a search for lower electronic states, 2 runs (168 to 176 atoms): 81 to 111 s each on 16 vCPUs (Intel Xeon).", "rev-vdW-DF2 force constants of an adsorbate by finite differences in our DFT code, 2 runs (176 atoms): 552 to 633 s each on 16 vCPUs (AMD EPYC)."]}